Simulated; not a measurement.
{"formula": "CeUH2Cl4", "space_group": "P-6m2", "property": "Bader charges", "method": {"name": "r²SCAN+rVV10, with Bader's analysis of the density", "program": "our DFT code", "known_error": "In our tests on over 100 crystals, our DFT code's and VASP's mean charges of an element differed by 0.01 e in the median, and by about 0.3 e at most, in perchlorates, where our DFT code's match a calculation with all the electrons."}, "notes": ["A Bader charge is not an oxidation state: in a salt it's usually smaller, and in an alloy it also counts how the atoms share the space.", "Our own script averages the atoms' charges, and gives any maximum of the density on a bond between two like atoms of a non-metal or metalloid to those atoms.", "The values leave out spin–orbit coupling.", "The remaining notes are on the crystal's structure and ground state.", "r²SCAN leaves the 4f electron of trivalent Ce at the Fermi level, which can make an insulator a metal. A partly filled 4f shell has several states in r²SCAN, and a calculation can end in one that is up to 0.1 eV per atom above the lowest.", "A partly filled 5f shell has several states in r²SCAN, and a calculation can end in one that is up to 0.1 eV per atom above the lowest, with another gap and another ranking of the magnetic orders. In our tests, r²SCAN's volumes for metals with moments on uranium ran from 4% too small to 7% too large.", "r²SCAN puts the filled 5f levels of uranium too high and the empty ones too low, so the real gap may be much wider than r²SCAN's, as it was by 1.5 to 2 eV in our tests of three dioxides.", "The ground state's two gaps alone don't show whether spin–orbit coupling has inverted the bands.", "r²SCAN+rVV10 can choose the wrong magnetic order, or give one to a crystal that really has none."], "caution": "The crystal's structure or ground state is in some doubt; see the notes after the results.", "structure": {"cell": {"a": 3.942, "c": 12.875}, "sites": [["Ce", "1a", 0, 0, 0], ["U", "1b", 0, 0, 0.5], ["H", "1c", "1/3", "2/3", 0], ["H", "1f", "2/3", "1/3", 0.5], ["Cl", "2h", "1/3", "2/3", 0.3621], ["Cl", "2i", "2/3", "1/3", 0.1386]], "relaxed_in": "r²SCAN+rVV10", "starting_structure": "a calculated one from the Open Quantum Materials Database"}, "values": {"mean_charges_e": {"Ce": 1.96, "U": 2.01, "H": -0.58, "Cl": -0.7}, "mean_basin_volumes_Å3": {"Ce": 18.6, "U": 20.0, "H": 7.5, "Cl": 29.8}}, "ground_state": {"method": "r²SCAN+rVV10", "program": "our DFT code", "energy_above_hull_meV_per_atom": 37, "magnetic_order": "antiferromagnetic"}, "notes_on_the_results": {"notes": ["The remaining notes are on the crystal's structure and ground state.", "The ground state's moments on uranium are the spins alone, without the orbital moments that spin–orbit coupling brings. The real moments on uranium, and their order, may be quite different, and in many such metals they vanish.", "In its magnetic order, a distortion strains the crystal by up to 0.2% and shifts atoms by up to 0.01 Å, which is averaged out in the structure that is given."]}, "run_times": {"this_property": ["Our DFT code, r²SCAN+rVV10 single point with Bader charges (16 atoms, 270 k-points, spin-polarised): 1.8 min on 16 vCPUs (Intel Xeon)."]}}